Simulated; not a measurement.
{"formula": "CsI", "space_group": "Fm-3m", "property": "refractive index and optical absorption", "method": {"name": "r²SCAN with spin–orbit coupling, by independent particles, with the shift that would give HSE06's gap without the coupling, and without excitons, local fields or phonons", "program": "dft", "known_error": "In our tests it missed 15 measured gaps of compounds of Tl, Pb or Bi by 0.4 eV on average, mostly too low, and eight refractive indices were 4% too high."}, "notes": ["Each transition is smeared by 0.1 eV, which limits how well an onset is placed.", "The onsets rest on HSE06's gap, which is too narrow in such halides, and leave out excitons, which lower a real edge and so take back part of that error. In our tests on five, that gap lay from 1.5 eV under the measured edge of absorption to 0.3 above it.", "The remaining notes are on the crystal's structure and ground state.", "A real form can lie above another if it is made at high pressure or temperature. DFT can also misrank two forms, as r²SCAN puts rutile above anatase, and hcp Co above bcc.", "The gap of a halide in r²SCAN+rVV10 is typically 25 to 35% too narrow, by our tests.", "With spin–orbit coupling a gap in r²SCAN+rVV10 is usually too narrow, so it needn't be nearer the real one than the gap without."], "structure": {"cell": {"a": 7.674}, "sites": [["Cs", "4a", 0, 0, 0], ["I", "4b", 0.5, 0.5, 0.5]], "relaxed_in": "r²SCAN+rVV10", "starting_structure": "a calculated one from the Materials Project"}, "values": {"refractive_index_at_long_wavelengths": 1.7, "electronic_permittivity": 2.88, "refractive_index_at_589_nm": 1.74, "abbe_number": 26, "onset_of_direct_absorption_at_1_per_μm_eV": 4.7, "onset_above_band_gap_eV": 0.03, "onset_of_direct_absorption_at_10_per_μm_eV": 5.21, "direct_absorption_at_589_nm_per_μm": 0, "efficiency_of_an_ideal_solar_cell_0.5_μm_thick_by_direct_absorption_percent": 0.0}, "measured": ["Measured on CsI (Pm-3m): electronic permittivity 3.04 (infrared optical spectra).", "Measured on CsI (Pm-3m): electronic permittivity 3.02 (290 K).", "Measured on CsI (CsCl type, Pm-3m): electronic permittivity 3 (infrared reflectivity oscillator fit).", "Measured on CsI (Pm-3m): refractive index 1.7876 (at 589.3 nm).", "Measured on CsI (Pm-3m): refractive index 1.74.", "Measured on CsI (Pm-3m): refractive index 1.74 (infrared)."], "ground_state": {"method": "r²SCAN+rVV10", "program": "dft", "energy_above_hull_meV_per_atom": 41, "magnetic_order": "none"}, "notes_on_the_results": {"notes": ["Every transition is moved up by 0.41 eV, which without the coupling would make the least direct gap 4.99 eV, as in HSE06. The coupling narrows r²SCAN's least direct gap by 0.31 eV, to 4.26 eV, which the shift makes 4.68 eV. It narrows r²SCAN's band gap by 0.31 eV, and the same change turns the 4.99 eV in HSE06 into 4.68 eV.", "Up to 12 eV, the mean ε₂, smoothed, has peaks of 3.5 at 6.8 eV and 4.8 at 8.1 eV.", "Without the coupling, by the same functional and shift, absorption would reach 1 per μm at 4.99 eV, which is at its band gap of 4.99 eV; the index at 589 nm would be 1.73; the Abbe number would be 27.1; a film's efficiency would be 0.0%.", "The remaining notes are on the crystal's structure and ground state.", "The crystal lies 41 meV per atom above another structure of this formula, a measured one (COD 9008790) in space group Pm-3m."]}, "run_times": {"this_property": ["r²SCAN single point, 2 runs (2 atoms): 4 s (5×5×5 k-mesh) and 4 s (7×7×7 k-mesh) on 4 vCPUs (AMD EPYC).", "r²SCAN single point with band energies, 2 runs (2 atoms, 5×5×5 k-mesh): 5 s (bands at 2 k-points) and 6 s (bands at 29 k-points) on 4 vCPUs.", "HSE06 single point (2 atoms, 4×4×4 k-mesh): 6 s on 16 vCPUs (AMD EPYC).", "r²SCAN+SOC single point with band energies (2 atoms, 5×5×5 k-mesh, with a search for the band edges over many further k-points): 7 s on 4 vCPUs (AMD EPYC).", "r²SCAN+SOC single point with independent-particle optics (2 atoms, 5×5×5 k-mesh, 30×30×30 k-mesh for the optics, 38 empty bands): 2.5 min on 16 vCPUs (AMD EPYC).", "r²SCAN single point with independent-particle optics, 2 runs (2 atoms, 5×5×5 k-mesh, 19 empty bands): 8 s and 69 s (30×30×30 k-mesh for the optics) on 4 vCPUs (AMD EPYC).", "Together these used 48 vCPU-minutes."]}}